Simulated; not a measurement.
{"formula": "Na5Ni2(CO3)2(PO4)2", "space_group": "Pm", "property": "magnetic ground state among collinear orders", "method": {"name": "r²SCAN+U (U = 2.4 eV on Ni)", "program": "dft", "known_error": "On oxides and halides with a U in our tests, it told rightly whether a magnet has a net moment or is an antiferromagnet in 158 of 184, missed measured ordered moments by 0.3 μB on average, and gave an order to 10 of 11 that really have none. Its competing phases and elements may have used any of our builds. Put on one zero, their energies agreed within 0.13 meV per atom in nine of ten, but about one magnetic run in fifty ended in another state."}, "notes": ["The moments are spins alone, and a site's is that within a sphere whose radius is about 0.4 of its atom's shortest bond.", "A label such as Ni1 counts that element's sites, in the structure's order.", "In our tests on oxides of divalent Mn or Ni, the gap in r²SCAN with a U was mostly too narrow, by up to 1.8 eV."], "caution": "Some of these results are doubtful; see the notes after them.", "structure": {"cell": {"a": 5.043, "b": 6.611, "c": 8.783, "beta": 90.99}, "sites": [["Na", "1a", 0, 0, 0], ["Na", "2c", 0.0138, 0.2578, 0.6652], ["Na", "2c", 0.5216, 0.239, 0.1859], ["Ni", "1a", 0.5498, 0, 0.5705], ["Ni", "1b", 0.9854, 0.5, 0.2701], ["C", "1a", 0.494, 0, 0.8554], ["C", "1b", 0.05, 0.5, 1.0001], ["P", "1a", 0.0622, 0, 0.3379], ["P", "1b", 0.4812, 0.5, 0.5026], ["O", "1a", 0.2844, 0, 0.77], ["O", "1a", 0.3661, 0, 0.3638], ["O", "1a", 0.4791, 0, 1.0007], ["O", "1a", 0.721, 0, 0.7901], ["O", "1a", 0.9262, 0, 0.4916], ["O", "1b", 0.0713, 0.5, 0.8601], ["O", "1b", 0.1742, 0.5, 0.4635], ["O", "1b", 0.2463, 0.5, 0.0976], ["O", "1b", 0.6243, 0.5, 0.348], ["O", "1b", 0.8226, 0.5, 0.0685], ["O", "2c", 0.547, 0.3106, 0.5946], ["O", "2c", 0.984, 0.1856, 0.2389]], "relaxed_in": "r²SCAN+U (U = 2.4 eV on Ni)", "starting_structure": "a calculated one from the Alexandria database"}, "values": {"magnetic_order": "antiferromagnetic", "kind_of_order_is_decided_in_this_method": true, "net_moment_μB_per_formula_unit": 0.0, "site_moments_μB": {"Ni1": [1.71, -1.71], "Ni2": [1.3, -1.3], "O4": [0.03, -0.03], "O6": [0.05, -0.05], "O7": [0.05, -0.05], "O8": [0.07, -0.07], "O10": [0.1, -0.1], "O11": 0.0, "O12": [0.03, -0.03]}, "list_of_orders": [{"order": "parallel spins", "energy_meV_per_magnetic_atom": 0}, {"order": "spins opposed in none of the Ni1–Ni2 pairs at 4.78 Å, none of the Ni1–Ni1 pairs at 5.06 Å and all of the Ni1–Ni2 pairs at 7.30 Å", "energy_meV_per_magnetic_atom": 0.2}, {"order": "spins opposed in all of the Ni1–Ni2 pairs at 4.78 Å, none of the Ni1–Ni1 pairs at 5.06 Å and all of the Ni1–Ni2 pairs at 7.30 Å", "energy_meV_per_magnetic_atom": 0.5}, {"order": "the ground state's order (spins opposed in half of the Ni1–Ni2 pairs at 4.78 Å, none of the Ni1–Ni1 pairs at 5.06 Å and half of the Ni1–Ni2 pairs at 7.30 Å)", "energy_meV_per_magnetic_atom": 4.7}]}, "ground_state": {"method": "r²SCAN+U", "program": "dft", "energy_above_hull_meV_per_atom": 21}, "notes_on_the_results": {"notes": ["By their coarse meshes of k-points, the list's energies can be several meV off.", "Spins are opposed in half of the Ni1–Ni2 pairs at 4.79 Å and in none of the Ni1–Ni1 pairs at 5.04 Å. The spins form alternating (012) layers, 3.7 Å apart.", "This is the lowest state found from 11 collinear starts. The list's distances and energies, per Ni, are from rougher runs with fewer k-points, on the structure relaxed from parallel spins. With the two compared states relaxed and with the full k-points, this state lies 2.8 meV per Ni below parallel spins. The list leaves out further states, from +0.6 up.", "The electrons with a U may settle in several states, and this is the lowest that a search found in this cell."]}}